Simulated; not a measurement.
{"formula": "YNbFe2", "space_group": "P4/mmm", "property": "magnetic ground state among collinear orders", "method": {"name": "r²SCAN", "program": "dft", "known_error": "On metals of V to Ni other than oxides and halides in our tests, it told rightly whether a magnet has a net moment or is an antiferromagnet in 82 of 96, made strong magnets' net moments 14% too large on average, and gave moments to 13 of 22 that have no magnetic order. Its competing phases and elements may have used any of our builds. Put on one zero, their energies agreed within 0.13 meV per atom in nine of ten, but about one magnetic run in fifty ended in another state."}, "notes": ["The moments are spins alone, and a site's is that within a sphere whose radius is about 0.4 of its atom's shortest bond.", "r²SCAN puts the magnetic metals Cr, Fe and Co too low in energy beside many of their compounds, so one that has been made can seem unstable, most of all where that element is among its competing phases.", "Plain r²SCAN's moments in the antiferromagnetic metals that we tested were about right where the measured ones are large, but 1 to 2 μB too high where those are about 2 μB or less. Plain r²SCAN also gives moments, small or large, to many metals that have no magnetic order."], "caution": "Some of these results are doubtful; see the notes after them.", "values": {"magnetic_order": "antiferromagnetic", "kind_of_order_is_decided_in_this_method": false, "net_moment_μB_per_formula_unit": 0.0, "site_moments_μB": {"Y": [0.23, -0.23, 0.0], "Nb": [0.49, -0.49, 0.0], "Fe": [2.57, -2.57]}, "list_of_orders": [{"order": "the ground state's order (spins opposed in none of the Fe–Fe pairs at 2.55 Å, 1/4 at 3.27 Å, none at 4.12 Å and 1/4 at 4.15 Å)", "energy_meV_per_magnetic_atom": -0.6}, {"order": "parallel spins on Fe with Nb opposed", "energy_meV_per_magnetic_atom": 0}, {"order": "spins opposed in none of the Fe–Fe pairs at 2.55 Å, half at 3.27 Å, none at 4.12 Å and half at 4.15 Å", "energy_meV_per_magnetic_atom": 7.8}, {"order": "spins opposed in all of the Fe–Fe pairs at 2.55 Å, none at 3.27 Å, none at 4.12 Å and all at 4.15 Å", "energy_meV_per_magnetic_atom": 63}]}, "structure": {"cell": {"a": 3.293, "c": 6.621}, "sites": [["Y", "1a", 0, 0, 0], ["Nb", "1b", 0, 0, 0.5], ["Fe", "2h", 0.5, 0.5, 0.308]], "relaxed_in": "r²SCAN", "starting_structure": "a calculated one from the Alexandria database"}, "ground_state": {"method": "r²SCAN", "program": "dft", "energy_above_hull_meV_per_atom": 199}, "notes_on_the_results": {"notes": ["By their coarse meshes of k-points, the list's energies can be several meV off.", "The magnetic order is undecided, since the lowest states are too close to rank with confidence. One of them has a net moment of 3.4 μB per formula unit, and the values are for another. Spins are parallel out to 2.54 Å, and opposed in 1/4 of the Fe–Fe pairs at 3.29 Å and in none at 4.08 Å. The spins form (100) layers 3.3 Å apart, two up and two down.", "This is the lowest state found from 15 collinear starts. The list's distances and energies, per Fe, are from rougher runs with fewer k-points, on the structure relaxed from parallel spins. With the two compared states relaxed and with the full k-points, this state lies 3.4 meV per Fe below the state whose large Fe spins are parallel. The list leaves out further states, from +69 up.", "In its magnetic order, a distortion strains the crystal by up to 0.4% and shifts atoms by up to 0.02 Å, which is averaged out in the structure that is given."]}}